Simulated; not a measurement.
{"formula": "GaAs", "space_group": "F-43m", "property": "Seebeck coefficient against doping and temperature", "of": {"carriers": "electrons"}, "method": {"name": "Boltzmann equation at a constant relaxation time, on HSE06's bands with spin–orbit coupling, as our own script fitted them to its levels and r²SCAN's", "program": "The DFT code and BoltzTraP2 26.3.1", "known_error": "In our tests on 16 doped crystals with gaps under 1 eV in r²SCAN, it missed 66 measured coefficients by 20 μV/K in the median, and nine in ten by under 70."}, "notes": ["BoltzTraP2 interpolated the bands from 133 k-points that symmetry leaves distinct, and misses further points near the edges by about 1 meV.", "Each mass is that of one parabolic band with as many electrons and the same conductivity or Seebeck coefficient.", "While one sign of carrier conducts, the coefficient depends on how the relaxation time changes with energy, and not on its length. The second set of values has scattering in proportion to the density of states, which in doped crystals missed measurements by more, nearly always falling short, and sometimes had the wrong sign.", "Doping only moves the Fermi level in the static crystal's bands, which is crude at 10²¹ per cm³. Phonon drag and polarons are left out, and whether the crystal can be so doped or so heated isn't calculated."], "caution": "Some of these results are doubtful; see the notes after them.", "structure": {"cell": {"a": 5.666}, "sites": [["Ga", "4a", 0, 0, 0], ["As", "4c", 0.25, 0.25, 0.25]], "relaxed_in": "r²SCAN", "starting_structure": "a measured one from the Crystallography Open Database"}, "values": {"net_doping_per_cm3": [1e+18, 1e+19, 1e+20, 1e+21], "seebeck_coefficient_microvolt_per_K": {"300 K": [-157, -48, -75, null], "600 K": [-252, -128, -130, null], "900 K": [-370, -231, -179, null]}, "seebeck_coefficient_with_scattering_by_density_of_states_microvolt_per_K": {"300 K": [-110, -16, 15, null], "600 K": [-184, -36, 47, null], "900 K": [-247, -78, 31, null]}, "conductivity_over_relaxation_time_1e18_per_ohm_m_s": {"300 K": [0.4, 3.1, 19, null], "600 K": [0.35, 2.9, 18, null], "900 K": [0.29, 2.5, 17, null]}, "undoped_seebeck_coefficient_microvolt_per_K": {"900 K": -491}, "undoped_seebeck_coefficient_with_scattering_by_density_of_states_microvolt_per_K": {"900 K": -690}, "undoped_conductivity_over_relaxation_time_1e18_per_ohm_m_s": {"900 K": 0.0017}, "undoped_carriers_of_each_sign_per_cm3": {"900 K": 4800000000000000.0}, "fermi_level_above_the_conduction_band_bottom_eV": {"300 K": [0.04, 0.22, 0.44, null], "600 K": [0.0, 0.19, 0.42, null], "900 K": [-0.09, 0.12, 0.38, null]}, "conductivity_mass_in_electron_masses": {"300 K": [0.071, 0.09, 0.15, null], "600 K": [0.079, 0.098, 0.15, null], "900 K": [0.098, 0.11, 0.16, null]}, "seebeck_mass_in_electron_masses": {"300 K": [0.065, 0.075, 0.56, null], "600 K": [0.075, 0.11, 0.54, null], "900 K": [0.13, 0.19, 0.57, null]}, "highest_power_factor_over_relaxation_time_1e10_W_per_m_K2_s": {"300 K": 11, "600 K": 38, "900 K": 79}, "doping_at_that_power_factor_per_cm3": {"300 K": 1e+20, "600 K": 2e+20, "900 K": 3e+20}, "seebeck_coefficient_at_that_power_factor_microvolt_per_K": {"300 K": -66, "600 K": -106, "900 K": -141}, "with_a_coefficient_of_at_least_100_microvolt_per_K": {"highest_power_factor_over_relaxation_time_1e10_W_per_m_K2_s": {"300 K": 0.98}, "doping_at_that_power_factor_per_cm3": {"300 K": 1e+18}, "seebeck_coefficient_at_that_power_factor_microvolt_per_K": {"300 K": -136}}, "gap_of_these_bands_eV": 1.26}, "ground_state": {"method": "r²SCAN", "program": "dft", "energy_above_hull_meV_per_atom": 0, "magnetic_order": "none"}, "notes_on_the_results": {"notes": ["The bands are r²SCAN's, corrected by a fit to HSE06's own levels at 58 k-points. Near the edges the fit misses a point that is left out of it by about 2 meV, on average.", "The bands have a gap of 1.26 eV, against a gap of 0.86 eV in r²SCAN with spin–orbit coupling.", "Within 0.3 eV of their bottom, the conduction bands have minima at Γ (one valley).", "The undoped values hang on the gap, and the coefficient above all on the assumption that electrons and holes have the same relaxation time. At 900 K they hold only for a perfect crystal, since a real one's defects can outnumber so few carriers. At 300 and 600 K the gap is too wide for the sums to give them.", "A null Seebeck coefficient at one doping is where the Fermi level would lie over 0.5 eV beyond the gap, which wasn't calculated.", "The highest power factor is sought among the dopings of 10¹⁷ to 10²¹ per cm³ that give the coefficient the carriers' own sign, and leave the Fermi level within 0.5 eV of the gap. At 600 and 900 K it is still rising at one of those limits. At 300 K its coefficient is under 100 μV/K in size, so the carriers' own conduction of heat would leave a poor thermoelectric.", "The remaining notes are on the crystal's structure and ground state.", "At its size, the gap in r²SCAN is typically 20 to 40% too narrow, by our tests, and can be under half the real one."]}, "run_times": {"this_property": ["r²SCAN+SOC single point with band energies, 8 runs (2 atoms, 7×7×7 k-mesh): from 3 s (bands at 2 k-points) to 12 s (bands at 42 k-points) on 4 vCPUs, summing to 60 s.", "Gaussian-process model of a hybrid's correction to the bands, 3 runs: 1 s each on 4 vCPUs (AMD EPYC), summing to 3 s.", "HSE06+SOC single point with band energies, 2 runs (2 atoms, 5×5×5 k-mesh, light settings): 2.1 min (bands at 28 k-points) and 2.2 min (bands at 20 k-points) on 16 vCPUs (AMD EPYC).", "BoltzTraP2, band interpolation and Boltzmann transport (2 atoms, 10 bands, 133 irreducible k-points): 20 s on 4 vCPUs (AMD EPYC).", "BoltzTraP2, band interpolation and search for valleys (2 atoms, 10 bands, 133 irreducible k-points): 30 s on 4 vCPUs (AMD EPYC).", "Together these used 76 vCPU-minutes."]}}